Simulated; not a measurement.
{"formula": "La5C2Br9", "space_group": "Pnma", "property": "Bader charges", "method": {"name": "r²SCAN+rVV10, with Bader's analysis of the density", "program": "our DFT code", "known_error": "In our tests on over 100 crystals, our DFT code's and VASP's mean charges of an element differed by 0.01 e in the median, and by about 0.3 e at most, in perchlorates, where our DFT code's match a calculation with all the electrons."}, "notes": ["A Bader charge is not an oxidation state: in a salt it's usually smaller, and in an alloy it also counts how the atoms share the space.", "Our own script averages the atoms' charges, and gives any maximum of the density on a bond between two like atoms of a non-metal or metalloid to those atoms.", "The remaining notes are on the crystal's structure and ground state.", "The gap of a halide in r²SCAN+rVV10 is typically 25 to 35% too narrow, by our tests."], "structure": {"cell": {"a": 11.305, "b": 9.923, "c": 16.468}, "sites": [["La", "4c", 0.0341, 0.25, 0.0656], ["La", "4c", 0.0716, 0.25, 0.8381], ["La", "4c", 0.3627, 0.25, 0.1531], ["La", "8d", 0.1879, 0.5471, 0.4507], ["C", "4c", 0.1803, 0.25, 0.9564], ["C", "4c", 0.2536, 0.25, 0.03], ["Br", "4c", 0.1082, 0.25, 0.4436], ["Br", "4c", 0.1242, 0.25, 0.2327], ["Br", "4c", 0.3404, 0.25, 0.7881], ["Br", "8d", 0.0701, 0.0376, 0.6153], ["Br", "8d", 0.1145, 0.5717, 0.0626], ["Br", "8d", 0.1368, 0.5545, 0.8242]], "relaxed_in": "r²SCAN+rVV10", "starting_structure": "a measured one from the Crystallography Open Database"}, "values": {"mean_charges_e": {"La": 1.85, "C": -1.34, "Br": -0.73}, "mean_basin_volumes_Å3": {"La": 22.3, "C": 14.9, "Br": 35.5}}, "ground_state": {"method": "r²SCAN+rVV10", "program": "our DFT code", "energy_above_hull_meV_per_atom": 0, "magnetic_order": "none"}, "run_times": {"this_property": ["Our DFT code, r²SCAN+rVV10 single point with Bader charges (64 atoms, 24 k-points): 63 s on 16 vCPUs (AMD EPYC)."]}}